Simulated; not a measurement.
{"material": "P6/mmm VB₂(10-12) on Pm-3m Ti₃AlC(100)", "family": "joints between two conductors", "design": {"substrate": "Ti3AlC", "film": "VB2", "fit": 1}, "method": "One abrupt interface between two stoichiometric slabs in vacuum, at 0 K, with the film strained to the substrate. Indices are on the axes of each space group's standard setting. Each crystal was relaxed beforehand in r²SCAN+rVV10 in VASP. The learned potential PET-MAD ranked its faces and endings, and with D3 chose the arrangement, and but for magnetic metals and some other magnets set the film's thinning and inner displacements and each slab's far face, which DFT holds as they are. r²SCAN+rVV10 in our DFT code (PAW, 480 eV, dipole correction) relaxed up to 6 Å on each side of the interface, and the same atoms of each slab alone, for up to three pairs of endings. The values are those of the pair with the highest work of separation less the cost of its two cuts, which is the potential's less what the bare slabs gain in DFT.", "check_against_measurements": {"summary": "The works were compared with published values for 30 pairs. The 6 pairs of solid elements, whose values rest on estimated surface energies, were 0.27 J/m² off (root mean square), but the 24 of a metal on a carbide, nitride or boride, mostly measured as liquid drops and then raised by 28% (the median by which the solid metals' calculated surface energies exceed their liquids' measured surface tensions), were 1.3 J/m² too high on average, and their differences hardly beat predicting none (1.15 against 1.26 J/m²). The work functions of 41 faces, nearly all of elements, were 0.31 eV off, and 0.11 eV too low on average. Works between other compounds, and the distance, are unchecked. About a fifth of the library was added after this comparison: most of its magnets, ordered alloys and semimetals, every crystal of over 24 atoms, and those with Pr, Nd or a noble gas.", "properties": {"work of separation": {"bar": "missed, with an error in a change of 1.18 J/m², against a bar of 0.45 and 1.44 for predicting no change", "least_change_taken_as_resolved": "1.45 J/m²"}, "contact potential": {"bar": "missed, with an error in a change of 0.41 eV, against a bar of 0.30 and 0.82 for predicting no change", "least_change_taken_as_resolved": "0.45 eV"}}}, "warnings": ["Nothing tests how far the two crystals would react in time, or whether this interface could be grown. Other faces, endings or oxygen contents can give very different values."], "substrate": {"formula": "Ti3AlC", "space_group": "Pm-3m", "lattice_lengths_A": [4.163, 4.163, 4.163], "face": "(100)", "cells_in_the_ending": 1, "outer_planes_before_relaxing": "Ti₂C, TiAl at 2.1 Å", "on_the_relaxed_bare_face": "each element's outermost atom lies at a depth of 0.0 Å for C, 0.3 Å for Ti and 2.2 Å for Al", "bare_work_function_eV": 4.42}, "film": {"formula": "VB2", "space_group": "P6/mmm", "lattice_lengths_A": [2.986, 2.986, 3.008], "face": "(10-12)", "cells_in_the_ending": 1, "outer_planes_before_relaxing": "V, B at 0.4 Å, B at 0.9 Å, V at 1.3 Å", "on_the_relaxed_bare_face": "each element's outermost atom lies at a depth of 0.0 Å for V and 0.3 Å for B", "note": "The lattice lengths are the unstrained crystal's, and the bare levels the strained film's.", "bare_work_function_eV": 3.83}, "fit": "2 cells of VB₂(10-12) on 2 of Ti₃AlC(100), with [10-1-1] along [011], in 34.7 Å² and 78 atoms; the film is strained by −1.4% and −1.6% in the plane and +0.7% along its normal", "values": {"work_of_separation_J_per_m2": 4.67, "shortest_distance_across_A": 1.62, "contact_potential_eV": -0.59}, "standard_errors": {}, "definitions": {"work_of_separation_J_per_m2": "The energy to part the interface into two relaxed slabs, with the film still strained.", "shortest_distance_across_A": "The shortest distance between an atom of the substrate and one of the film.", "contact_potential_eV": "The film's work function less the substrate's, on the bare faces that join."}, "search": ["the learned potential PET-MAD, with D3's dispersion, relaxed 32 placings of 4 pairs of endings, and has a work of separation of 5.29 J/m² for this one", "Ti₃AlC ends, before relaxing and in one cell of its face, in Ti₂C, TiAl at 2.1 Å", "VB₂ ends, before relaxing and in one cell of its face, in V, B at 0.4 Å, B at 0.9 Å, V at 1.3 Å"], "other_endings": ["in the same DFT with Ti₃AlC ending in TiAl, Ti₂C at 2.1 Å, which ranks 0.20 J/m² behind: contact potential +0.03 eV and work of separation 4.48 J/m², with a bare work function of 3.79 eV for Ti₃AlC and B–Ti nearest across (its joined cell's furthest atom, of Ti, moved 0.26 Å)", "in the same DFT with VB₂ ending in B, B at 0.4 Å, V at 0.9 Å, B at 1.3 Å, which ranks 0.27 J/m² behind: contact potential +0.79 eV and work of separation 4.38 J/m², with a bare work function of 5.21 eV for VB₂ and B–C nearest across (its joined cell's furthest atom, of Ti, moved 1.11 Å)"], "bonding": "shortest distance across 1.62 Å (B–C, the film's atom first); contacts within 1.17 times their covalent radii and 0.7 Å of both atoms' shortest: B–C 2.9 per nm² at 1.62 Å, V–C 2.9 per nm² at 1.96 Å, B–Ti 11.5 per nm² at 2.34–2.40 Å, V–Ti 11.5 per nm² at 2.64–2.94 Å", "structure": {"cell_A": [[4.163, 4.163, 0.0], [-4.163, 4.163, 0.0], [0.0, 0.0, 35.84]], "symbols": "Ti Al Ti Ti C Ti Al Ti Ti C Ti Al Ti Ti C Ti Al Ti Ti C Ti Al Ti Ti C Ti Al Ti Ti C B B V B B V B B V B B V B B V B B V B B V B B V B B V B B V B B V B B V B B V B B V B B V B B V", "substrate_atoms": 30, "positions_from_the_learned_potential_A": [[2.08, 2.08, 7.05], [-4.16, 4.17, 7.14], [0.0, 2.08, 9.08], [-2.08, 4.16, 9.08], [-2.08, 6.24, 9.07], [-2.08, 6.25, 11.14], [0.0, 0.0, 11.15], [0.0, 2.08, 13.2], [-2.08, 4.17, 13.2], [2.08, 2.08, 13.22], [2.04, 2.04, 15.3], [0.01, 0.01, 15.34], [0.0, 2.1, 17.53], [-2.05, 4.17, 17.53], [2.26, 2.27, 18.42], [-2.08, 2.08, 7.05], [0.0, 4.17, 7.14], [0.0, 6.24, 9.08], [2.08, 4.16, 9.08], [2.08, 6.24, 9.07], [-2.08, 2.08, 11.14], [0.0, 4.17, 11.15], [-0.01, 6.25, 13.24], [2.08, 4.16, 13.24], [2.08, 6.24, 13.19], [-2.03, 2.13, 15.23], [-0.03, 4.14, 15.33], [-0.05, 6.21, 17.24], [2.03, 4.12, 17.24], [2.04, 6.21, 17.21], [2.3, 2.3, 28.79], [1.83, 3.92, 28.56], [0.35, 2.44, 27.96], [2.9, 4.99, 27.8], [-1.8, 2.37, 27.31], [2.89, 2.89, 26.72], [1.3, 1.31, 26.31], [0.8, 2.88, 25.88], [-0.77, 1.31, 25.45], [1.84, 3.93, 25.02], [1.32, 5.49, 24.59], [1.83, 1.84, 24.16], [0.27, 0.27, 23.73], [-0.25, 1.83, 23.3], [2.34, 4.43, 22.86], [0.78, 2.86, 22.41], [0.25, 4.42, 21.99], [0.78, 0.78, 21.58], [3.37, 3.37, 21.17], [2.86, 4.93, 20.72], [1.31, 3.37, 20.24], [-0.27, 1.82, 19.81], [-0.76, 3.4, 19.38], [1.86, 6.02, 19.13], [0.22, 4.38, 28.79], [-0.25, 6.0, 28.56], [-1.73, 4.52, 27.96], [0.82, 7.07, 27.8], [0.28, 0.29, 27.31], [0.81, 4.98, 26.72], [-0.78, 3.39, 26.31], [-1.28, 4.97, 25.88], [-2.85, 3.4, 25.45], [-0.24, 6.01, 25.02], [3.4, 3.4, 24.59], [-0.25, 3.92, 24.16], [-1.81, 2.36, 23.73], [-2.34, 3.91, 23.3], [0.26, 6.51, 22.87], [-1.3, 4.94, 22.41], [2.33, 2.33, 21.97], [-1.3, 2.87, 21.58], [1.28, 5.45, 21.12], [0.77, 7.03, 20.72], [-0.8, 5.47, 20.24], [-2.34, 3.9, 19.81], [1.29, 1.29, 19.28], [3.84, 3.85, 19.11]], "relaxed_positions_A": [[2.08, 2.08, 7.05], [-4.16, 4.17, 7.14], [0.0, 2.08, 9.08], [-2.08, 4.16, 9.08], [-2.08, 6.24, 9.07], [-2.08, 6.25, 11.14], [0.0, 0.0, 11.15], [-0.0, 2.07, 13.2], [-2.09, 4.16, 13.2], [2.08, 2.08, 13.26], [2.03, 2.03, 15.38], [-0.0, 0.0, 15.35], [0.02, 2.11, 17.52], [-2.05, 4.19, 17.52], [2.27, 2.27, 18.46], [-2.08, 2.08, 7.05], [0.0, 4.17, 7.14], [0.0, 6.24, 9.08], [2.08, 4.16, 9.08], [2.08, 6.24, 9.07], [-2.08, 2.08, 11.14], [0.0, 4.17, 11.15], [-0.0, 6.25, 13.24], [2.08, 4.16, 13.24], [2.07, 6.24, 13.2], [-2.05, 2.12, 15.24], [-0.03, 4.14, 15.32], [-0.05, 6.19, 17.27], [2.03, 4.11, 17.27], [2.05, 6.22, 17.22], [2.3, 2.3, 28.86], [1.84, 3.92, 28.64], [0.36, 2.44, 28.03], [2.91, 4.99, 27.87], [-1.79, 2.37, 27.39], [2.9, 2.9, 26.79], [1.31, 1.31, 26.39], [0.8, 2.89, 25.95], [-0.76, 1.32, 25.53], [1.85, 3.93, 25.09], [1.32, 5.49, 24.66], [1.84, 1.84, 24.23], [0.28, 0.28, 23.79], [-0.24, 1.84, 23.36], [2.35, 4.44, 22.92], [0.79, 2.87, 22.47], [0.26, 4.43, 22.04], [0.79, 0.79, 21.64], [3.39, 3.39, 21.21], [2.87, 4.95, 20.75], [1.32, 3.38, 20.27], [-0.25, 1.84, 19.84], [-0.73, 3.43, 19.37], [1.86, 6.03, 19.16], [0.22, 4.38, 28.86], [-0.24, 6.0, 28.64], [-1.72, 4.52, 28.03], [0.83, 7.07, 27.87], [0.29, 0.29, 27.39], [0.82, 4.98, 26.79], [-0.77, 3.39, 26.39], [-1.28, 4.97, 25.95], [-2.85, 3.4, 25.53], [-0.23, 6.01, 25.09], [3.41, 3.41, 24.66], [-0.24, 3.92, 24.23], [-1.81, 2.36, 23.79], [-2.33, 3.92, 23.36], [0.27, 6.52, 22.92], [-1.29, 4.95, 22.47], [2.34, 2.34, 22.01], [-1.29, 2.88, 21.63], [1.29, 5.45, 21.17], [0.78, 7.04, 20.75], [-0.78, 5.48, 20.27], [-2.32, 3.91, 19.84], [1.3, 1.3, 19.32], [3.85, 3.86, 19.16]], "largest_force_eV_per_A": 0.027}, "run_times": ["structure search with the learned potential PET-MAD and D3 (78 atoms): 190 s on 16 vCPUs (AMD EPYC).", "r²SCAN+rVV10 relaxation of a slab in our DFT code, 7 runs (30 to 78 atoms): 37 to 146 s each on 16 vCPUs (AMD EPYC, Intel Xeon).", "r²SCAN+rVV10 single point of a slab in our DFT code, 7 runs (30 to 78 atoms): 23 to 131 s each on 16 vCPUs (AMD EPYC)."]}